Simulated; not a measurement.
{"formula": "Ag3Sn", "space_group": "Pmmn", "property": "surface energy and work function", "of": {"face": "(0 1 0)", "terminations": ["AgSn, with 2 Ag at 1.50 Å beneath it as cut", "2 Ag, with AgSn at 1.50 Å beneath it as cut"]}, "method": {"name": "r²SCAN on a slab", "program": "dft", "known_error": "In our r²SCAN tests, work functions were 0.2 eV too low on average and up to 0.7 (37 faces of 16 crystals), and five elements' mean surface energies within 21% of measurement; compounds' are untested."}, "notes": ["The surface stress is rough: in our test on one face of a metal, it went from 0.8 to 1.9 N/m with the mesh and the thickness.", "The cut breaks 23.9 Ag–Ag (2.96 to 3.06 Å) and 23.9 Ag–Sn (2.97 to 3.04 Å) bonds per nm², for the two new faces together.", "The slab's two sides differ, so its energy and stress are their means, and any pair of numbers is in the order of the terminations.", "The slab is bare and stoichiometric. A learned potential (PET-OMat) chose its cut and starting positions, from which r²SCAN relaxed it, with its middle held. A reconstruction may have been missed, and no other thickness was tried.", "The values leave out spin–orbit coupling.", "The remaining notes are on the crystal's structure and ground state.", "r²SCAN puts grey tin, the reference for Sn, about 0.1 eV per atom too far below white tin, the metal (against the real difference in Mehl et al., arXiv:2010.07168). So a metal's formation energy can be about 0.1 eV too high for each Sn atom, as our fit to measured intermetallics also finds, with a wide scatter. That changes its energy above the hull only where elemental Sn is a competing phase."], "structure": {"origin_choice": 2, "cell": {"a": 4.802, "b": 6.005, "c": 5.22}, "sites": [["Ag", "2a", 0.25, 0.25, 0.1736], ["Ag", "4e", 0.25, 0.0004, 0.6623], ["Sn", "2b", 0.25, 0.75, 0.1676]], "relaxed_in": "r²SCAN", "starting_structure": "a measured one from the Crystallography Open Database", "slab": {"atoms": 24, "thickness_A": 18.0, "surface_cell": {"a": 4.8, "b": 5.22, "gamma": 90.0}}}, "values": {"mean_surface_energy_J_per_m2": 0.82, "work_function_eV": [4.31, 4.24], "mean_tensile_surface_stress_averaged_over_directions_N_per_m": 0.7, "outer_atoms_move_out_from_slab_middle_A": [{"Ag": -0.14, "Sn": -0.01}, {"Ag": -0.2}]}, "ground_state": {"method": "r²SCAN", "program": "dft", "energy_above_hull_meV_per_atom": 19, "magnetic_order": "none"}, "notes_on_the_results": {"notes": ["Another cut of this face gives 0.8 J/m².", "Another cut of this face gives 0.82 J/m²."]}, "run_times": {"this_property": ["The learned potential PET-OMat, first guess at the structure, which DFT may not use (8 atoms): 10 s on 4 vCPUs (AMD EPYC).", "The learned potential PET-OMat, screening and relaxations of candidate slabs, 3 runs (at most 112 atoms): from 12 s (1 face) to 87 s (12 faces) on 16 vCPUs (AMD EPYC), summing to 2.2 min.", "r²SCAN relaxation in a fixed cell, 6 runs (cell with vacuum): from 1.8 min (24 atoms, 42 k-points, 3 steps) to 34 min (48 atoms, 32 k-points, 4 steps) on 16 vCPUs, summing to 51 min.", "r²SCAN single point, 10 runs: from 9 s (8 atoms, 1,386 k-points) to 13 min (48 atoms, 72 k-points, cell with vacuum) on 16 vCPUs, summing to 28 min.", "Together these used 22 vCPU-hours.", "These runs were for 6 cuts of its faces together."]}}